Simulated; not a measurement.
{"material": "amorphous SiO₂/largely crystalline HfO₂ with an oxide layer of 50% Ag and 50% Tl", "family": "dipole layers between amorphous silica and largely crystalline hafnia", "design": {"dopant": "Ag", "codopant": "Tl", "share": 50}, "added_cations_1e14_per_cm2": {"Ag": 3.63, "Tl": 3.63}, "method": "Learned potentials made this structure. NEP89 quenched the two films, and PET-MAD relaxed them, and then, with every mass set to 25 u, melted the middle of the stack at 5000 K, held it at 3200 K for 4.5 ps, cooled it to 1400 K in 9 ps and then to 100 K, and relaxed it. r²SCAN at 500 eV (PAW, Γ point, dipole correction) then relaxed it for up to 12 steps, towards 0.12 eV/Å. Atoms tagged 0 stayed where the potentials put them, and those tagged 2 moved as one body. The undoped stacks' and crystalline oxides' values were calculated beforehand in the DFT code, with the same PAW files. A threshold shift is the vacuum step of a blank, which is the same stack with a layer of HfO₂, less this stack's.", "check_against_measurements": "This method missed its check: for six elements, differences between mean shifts were 0.32 V off, where 0.25 was allowed and predicting no change gives 0.44. That supports a large change's direction, and not its size. The other quantities are unchecked. No measured shift was compared for Ag. No measured shift was compared for Tl.", "limits": "There is no silicon channel, gate metal or fixed charge, and the layer was put at the interface by hand. The potentials have no explicit long-range electrostatics. PET-MAD's energies favour large dipoles more than r²SCAN's do, so it probably exaggerates differences between layers. The slab's free faces can set its gap. The melt's height is fixed by an assumed volume for each oxide, which the added thickness mostly repeats.", "note": "This is one small glass. Its step scatters from glass to glass by 0.6 to 1.2 V, depending on the layer, so only the mean of many is a prediction. A state's shares are as the DFT code divides it among the atoms, and another division would give other shares.", "zero_of_the_shifts": "The blank only adds HfO₂ to HfO₂, which should shift nothing, yet its vacuum step lies 0.26 ± 0.05 V from that of the stack with no layer, for an unknown cause. So the zero of these shifts is unsure by about that much, and those from the blank were mostly more negative than the measured ones.", "threshold_shift_of_all_cells_V": {"mean": -0.949, "standard_error": 0.081, "cells": 123, "mean_from_the_stack_with_no_layer": -0.672}, "r2SCAN": {"vacuum_step_hafnia_less_silica_eV": -0.209, "slab_gap_eV": 2.241, "highest_filled_state_shares": {"Si": 0.01, "O": 0.37, "Hf": 0.02, "Tl": 0.02, "Ag": 0.59}, "lowest_empty_state_shares": {"Si": 0.02, "O": 0.3, "Hf": 0.04, "Tl": 0.23, "Ag": 0.42}, "threshold_shift_V": -0.643, "largest_force_left_eV_per_angstrom": 0.081, "dopants": {"Ag": {"effective_coordination_number": 2.07, "oxygen_bond_angstrom": 2.259, "share_of_its_oxygens_on_Si": 0.86, "share_of_its_oxygens_on_Hf": 0.43}, "Tl": {"effective_coordination_number": 2.67, "oxygen_bond_angstrom": 2.424, "share_of_its_oxygens_on_Si": 0.5, "share_of_its_oxygens_on_Hf": 0.8}}, "Si_O_Si_bridges": 39, "oxygens_on_one_Si": 18, "O_O_bonds": 0}, "structure_from_the_learned_potentials": {"cell_angstrom": [10.5, 10.5, 29.0], "elements": "Si O Si O O O O O O Si O O O O Si Si O Si O Si O O O O Si O Si Si O O Si O O Si Si Si O O O Si O Si O O O Si Si Si Si O O O O O O O O O O O Si Si O O Si O O Si O O O O O O O Hf Hf O O Hf O O O Hf O O Hf O Hf O O Hf O Hf O O Hf Hf O O Hf O O Hf O O O O Hf Hf Hf O O O O O Hf O Hf O O O O O O O O Hf Hf O O O Hf Hf Hf O O O O O O Hf Hf O O Tl Ag O O Ag Ag O Ag Tl Tl Tl", "tags": "000101000011010100011110011110011111011001010010000110010001110111100011112121111121212121212111112212112121222211122122222112111221221212221222111111111111", "positions_angstrom": [[9.522, 5.212, 6.602], [1.116, 10.161, 7.812], [8.882, 2.516, 6.595], [0.913, 1.21, 15.794], [2.77, 6.05, 5.769], [7.359, 1.739, 13.255], [8.828, 3.955, 5.818], [6.67, 3.954, 9.168], [2.35, 8.626, 5.887], [1.227, 9.735, 6.223], [10.112, 2.853, 17.662], [7.041, 4.003, 15.319], [7.623, 1.512, 6.328], [4.314, 8.632, 9.841], [9.323, 7.994, 6.541], [3.211, 4.553, 9.371], [2.025, 3.406, 5.507], [4.542, 7.228, 9.052], [2.175, 1.933, 7.558], [2.962, 9.372, 10.358], [9.296, 4.305, 10.216], [0.13, 1.111, 9.45], [0.257, 4.684, 12.274], [5.944, 7.46, 8.234], [6.15, 8.318, 6.854], [3.459, 9.525, 11.907], [6.839, 5.431, 16.071], [0.079, 8.051, 9.553], [2.776, 0.402, 9.76], [8.635, 5.38, 7.969], [1.447, 2.0, 6.1], [6.124, 10.158, 11.999], [6.034, 2.126, 11.04], [5.006, 8.986, 12.328], [6.713, 8.943, 19.444], [0.223, 5.048, 10.701], [1.71, 0.561, 5.379], [4.145, 3.25, 9.707], [1.617, 8.529, 9.978], [3.375, 7.465, 6.338], [9.518, 6.581, 5.759], [6.974, 1.044, 11.829], [7.717, 8.217, 6.434], [4.163, 5.835, 9.783], [3.365, 7.484, 7.963], [2.111, 4.739, 6.483], [10.082, 1.544, 16.732], [8.258, 4.146, 8.945], [6.875, 0.624, 7.494], [3.033, 4.495, 7.778], [9.944, 7.774, 8.048], [9.625, 9.237, 10.121], [6.434, 2.082, 17.42], [5.924, 9.937, 6.946], [8.842, 2.826, 8.193], [10.48, 6.624, 10.335], [4.935, 7.755, 5.882], [0.576, 4.932, 6.981], [10.242, 9.147, 5.853], [6.774, 6.566, 14.948], [9.186, 0.232, 9.623], [5.676, 2.694, 9.579], [5.98, 1.523, 8.486], [8.31, 0.862, 10.864], [4.69, 9.586, 15.354], [5.437, 7.484, 11.948], [4.613, 2.592, 15.616], [1.67, 0.915, 8.71], [10.326, 1.927, 6.223], [8.086, 10.448, 8.339], [1.714, 4.59, 10.06], [8.716, 1.47, 15.873], [6.696, 7.522, 18.508], [1.33, 8.215, 16.351], [1.458, 4.833, 23.616], [1.794, 10.098, 16.75], [8.463, 6.278, 22.086], [2.84, 8.625, 18.435], [3.119, 6.05, 17.789], [1.409, 7.09, 18.134], [8.607, 0.978, 20.003], [5.147, 3.492, 19.152], [6.706, 2.443, 21.61], [9.971, 4.097, 19.187], [1.451, 2.39, 23.553], [7.859, 5.465, 17.375], [3.206, 3.686, 23.192], [5.061, 8.81, 19.74], [6.708, 3.692, 23.196], [1.455, 0.185, 20.022], [4.961, 10.084, 23.613], [3.047, 4.638, 19.482], [10.204, 7.685, 21.595], [3.399, 10.125, 19.673], [10.39, 5.745, 18.029], [1.831, 6.251, 19.951], [8.821, 7.203, 18.33], [6.797, 1.712, 19.383], [6.711, 10.412, 21.799], [8.464, 10.09, 23.61], [6.636, 5.01, 19.079], [3.211, 5.156, 21.801], [3.194, 0.643, 17.9], [10.029, 10.07, 19.638], [10.207, 10.412, 21.789], [4.863, 1.028, 19.96], [3.206, 2.435, 21.605], [5.894, 0.168, 15.412], [4.961, 1.027, 22.09], [10.211, 8.939, 23.179], [1.458, 1.024, 22.078], [10.199, 2.439, 21.599], [5.486, 5.494, 17.081], [8.32, 8.778, 19.793], [1.315, 3.731, 19.766], [8.459, 2.397, 23.562], [4.961, 6.275, 22.089], [3.216, 10.289, 15.34], [3.212, 8.938, 23.183], [6.721, 7.691, 21.604], [3.214, 7.684, 21.6], [3.213, 10.408, 21.792], [4.955, 4.836, 23.621], [4.83, 8.843, 13.94], [10.358, 0.206, 17.715], [1.46, 7.642, 23.548], [2.956, 3.614, 17.626], [4.371, 2.266, 17.571], [6.836, 2.026, 15.392], [8.47, 7.647, 23.561], [6.71, 5.163, 21.807], [4.778, 8.478, 16.518], [8.458, 1.031, 22.084], [1.46, 6.27, 22.082], [4.615, 7.393, 18.168], [4.954, 2.393, 23.566], [8.422, 5.838, 19.912], [4.966, 7.643, 23.559], [8.46, 4.841, 23.617], [10.209, 5.157, 21.796], [4.889, 5.986, 19.843], [6.716, 8.94, 23.189], [10.206, 3.687, 23.188], [1.462, 10.084, 23.603], [6.745, 10.307, 18.591], [7.397, 6.158, 12.626], [7.546, 9.333, 15.966], [7.918, 3.451, 19.338], [8.971, 7.952, 16.55], [8.969, 3.332, 12.786], [1.915, 5.154, 13.606], [0.036, 8.285, 18.906], [4.552, 6.405, 13.841], [2.69, 1.761, 13.909], [10.204, 7.28, 14.768], [3.557, 4.783, 15.77]]}, "structure_after_r2SCAN": {"cell_angstrom": [10.5, 10.5, 29.0], "elements": "Si O Si O O O O O O Si O O O O Si Si O Si O Si O O O O Si O Si Si O O Si O O Si Si Si O O O Si O Si O O O Si Si Si Si O O O O O O O O O O O Si Si O O Si O O Si O O O O O O O Hf Hf O O Hf O O O Hf O O Hf O Hf O O Hf O Hf O O Hf Hf O O Hf O O Hf O O O O Hf Hf Hf O O O O O Hf O Hf O O O O O O O O Hf Hf O O O Hf Hf Hf O O O O O O Hf Hf O O Tl Ag O O Ag Ag O Ag Tl Tl Tl", "tags": "000101000011010100011110011110011111011001010010000110010001110111100011112121111121212121212111112212112121222211122122222112111221221212221222111111111111", "positions_angstrom": [[9.522, 5.212, 6.602], [1.116, 10.161, 7.812], [8.882, 2.516, 6.595], [1.077, 1.408, 15.564], [2.77, 6.05, 5.769], [7.436, 1.8, 13.154], [8.828, 3.955, 5.818], [6.67, 3.954, 9.168], [2.35, 8.626, 5.887], [1.227, 9.735, 6.223], [10.314, 3.074, 17.424], [7.177, 4.18, 15.07], [7.623, 1.512, 6.328], [4.31, 8.674, 9.767], [9.323, 7.994, 6.541], [3.202, 4.556, 9.37], [2.025, 3.406, 5.507], [4.542, 7.228, 9.052], [2.175, 1.933, 7.558], [2.973, 9.39, 10.336], [9.316, 4.31, 10.198], [0.141, 1.126, 9.429], [0.292, 4.749, 12.267], [5.944, 7.46, 8.234], [6.15, 8.318, 6.854], [3.506, 9.537, 11.866], [6.968, 5.601, 15.847], [0.083, 8.066, 9.552], [2.784, 0.421, 9.75], [8.635, 5.38, 7.969], [1.447, 2.0, 6.1], [6.186, 10.202, 11.859], [6.023, 2.169, 11.028], [5.084, 9.032, 12.204], [6.877, 9.144, 19.192], [0.223, 5.064, 10.694], [1.71, 0.561, 5.379], [4.138, 3.255, 9.682], [1.622, 8.547, 9.976], [3.375, 7.465, 6.338], [9.518, 6.581, 5.759], [7.014, 1.099, 11.759], [7.717, 8.217, 6.434], [4.146, 5.843, 9.784], [3.365, 7.484, 7.963], [2.111, 4.739, 6.483], [10.254, 1.754, 16.509], [8.258, 4.146, 8.945], [6.875, 0.624, 7.494], [3.033, 4.495, 7.778], [9.944, 7.774, 8.048], [9.635, 9.26, 10.112], [6.6, 2.295, 17.232], [5.924, 9.937, 6.946], [8.842, 2.826, 8.193], [10.489, 6.638, 10.319], [4.935, 7.755, 5.882], [0.576, 4.932, 6.981], [10.242, 9.147, 5.853], [6.843, 6.724, 14.713], [9.199, 0.25, 9.598], [5.668, 2.706, 9.564], [5.98, 1.523, 8.486], [8.339, 0.935, 10.798], [4.826, 9.745, 15.17], [5.495, 7.538, 11.776], [4.767, 2.749, 15.476], [1.67, 0.915, 8.71], [10.326, 1.927, 6.223], [8.086, 10.448, 8.339], [1.71, 4.596, 10.047], [8.877, 1.702, 15.665], [6.848, 7.727, 18.259], [1.504, 8.406, 16.095], [1.626, 5.101, 23.362], [1.947, 10.285, 16.532], [8.631, 6.546, 21.831], [2.973, 8.812, 18.23], [3.27, 6.228, 17.574], [1.556, 7.276, 17.89], [8.8, 1.192, 19.752], [5.316, 3.723, 18.958], [6.874, 2.71, 21.356], [10.117, 4.319, 18.954], [1.619, 2.657, 23.299], [8.015, 5.667, 17.121], [3.375, 3.953, 22.938], [5.23, 9.028, 19.505], [6.876, 3.96, 22.942], [1.62, 0.397, 19.775], [5.129, 10.351, 23.358], [3.19, 4.839, 19.296], [10.373, 7.953, 21.34], [3.557, 10.317, 19.446], [10.541, 5.945, 17.775], [1.983, 6.487, 19.715], [8.971, 7.411, 18.048], [6.991, 1.913, 19.17], [6.879, 10.68, 21.545], [8.632, 10.358, 23.356], [6.794, 5.218, 18.857], [3.379, 5.424, 21.546], [3.355, 0.803, 17.665], [10.2, 10.258, 19.419], [10.376, 10.679, 21.534], [5.011, 1.261, 19.68], [3.374, 2.703, 21.35], [6.016, 0.337, 15.225], [5.129, 1.294, 21.836], [10.379, 9.206, 22.924], [1.627, 1.291, 21.823], [10.368, 2.707, 21.344], [5.634, 5.65, 16.874], [8.485, 8.978, 19.53], [1.454, 3.975, 19.56], [8.627, 2.665, 23.308], [5.129, 6.542, 21.835], [3.355, 10.446, 15.102], [3.38, 9.205, 22.928], [6.889, 7.958, 21.349], [3.383, 7.951, 21.346], [3.381, 10.676, 21.538], [5.123, 5.103, 23.366], [4.998, 8.905, 13.813], [10.51, 0.417, 17.486], [1.628, 7.91, 23.294], [3.101, 3.763, 17.475], [4.532, 2.434, 17.444], [6.946, 2.199, 15.235], [8.639, 7.914, 23.306], [6.878, 5.43, 21.552], [4.92, 8.675, 16.354], [8.627, 1.298, 21.83], [1.628, 6.537, 21.827], [4.754, 7.581, 17.983], [5.122, 2.66, 23.312], [8.603, 6.06, 19.648], [5.134, 7.91, 23.304], [8.628, 5.108, 23.363], [10.378, 5.424, 21.542], [5.054, 6.212, 19.622], [6.884, 9.208, 22.934], [10.374, 3.954, 22.934], [1.63, 10.351, 23.349], [6.911, 10.517, 18.355], [7.476, 6.227, 12.457], [7.719, 9.58, 15.774], [8.082, 3.667, 19.087], [9.11, 8.125, 16.238], [9.038, 3.432, 12.873], [2.021, 5.34, 13.471], [0.182, 8.502, 18.6], [4.643, 6.505, 13.71], [2.887, 1.955, 13.722], [10.412, 7.609, 14.466], [3.67, 4.912, 15.632]]}, "run_times": ["melt and quench of 2 cells with the learned potential PET-MAD, 64 runs (156 atoms): 1,989 to 6,281 s each on 4 vCPUs (AMD EPYC, Intel Xeon).", "r²SCAN relaxation, 124 runs (156 atoms): 122 to 889 s each on 16 vCPUs (AMD EPYC, Intel Xeon).", "HSE06 single point, 4 runs (156 atoms): 450 to 810 s each on 16 vCPUs (AMD EPYC, Intel Xeon)."]}